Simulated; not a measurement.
{"film": "amorphous InGaZnO₄ of low density (4.75 g/cm³)", "defect": "one Cl in place of an O", "series": "Cl atoms in place of O in amorphous InGaZnO₄ of low density (4.75 g/cm³), from site to site", "method": "Plane-wave PAW DFT in our DFT code, at the one k-point (¼, ¼, ¼) and at the film's own fixed lattice. r²SCAN found the structures, with the middle of a smooth cutoff at 330 eV in the searches and then at 540 eV. HSE06, DD-PBE0 and HISS are single points at those structures, at 510 eV. DD-PBE0 has 1/ε∞ = 0.337 of exact exchange, by the film's calculated ε∞, and HISS is a double range-separated hybrid. An even number of electrons was relaxed without spin, and then tested for a lower magnetic state in r²SCAN, but not in the hybrids. \"HSE06, relaxed\" is no single point, but has each structure converged again in HSE06. At each charge DFT relaxed starting structures about the site. Where a first round of those gave a form of the wanted sort, with an even number of electrons, a learned potential proposed more. The lowest form of that sort was taken, which needn't be the lowest in the cell. Where hops were searched, it then settled, step by step, into any lower minimum that it reaches with its charge kept, either over less than 0.2 eV or, if that minimum is no hop away, by a way no higher than its lowest hop. The film wasn't annealed about it. At +1 it's the ion Cl⁻ at the chosen O's site, or within 2.5 Å of it. At −1, r²SCAN searched for a form that traps two further electrons on metals, of which one lies within 4.2 Å of that site or of the ion. Where there is none, or the level (+1/−1) lies over the conduction edge, it's a shallow donor as far as this search shows, and any such trap is at most metastable. Its starts had the ion at or beside its site, so that form and level are for an ion that has had no time to diffuse away. Parting into a neutral vacancy and a distant ion is often lower, and is estimated apart, where both were calculated. That adds the vacancy's formation energy to that of the added ion that is its cell's lowest in r²SCAN, with no interaction or barrier. Charge 0 wasn't searched, since all three traps of one electron that we tested gave it to the band in a larger cell. A formation energy has the Fermi level at the same method's conduction edge, counts Cl from ½Cl₂ and O from ½O₂ at rest, and has Kumagai and Oba's correction for a charge's images. A level (q/q′) is the Fermi level at which those charges' lowest forms tie. Unless they say otherwise, levels are counted from the same method's conduction edge in the perfect cell, with its atoms at rest, so a positive one is in the band. The valence edge is that cell's highest filled level, and a level under it means that the holes would rather be in the band. Two charges' forms may lie at different places, and what is calculated from both then includes the energy of that move. The edges are from a 2×2×2 mesh through Γ. Electrons that spread over more than a quarter of the atoms are the band's, and give no value. Atoms' charges and spins, lengths and harmonic wavenumbers are r²SCAN's, the last with all but the defect's own atoms held. A free energy adds the ideal gases, those atoms' modes and an O₂'s spin states, less the chosen O's three modes for each O of the film that those atoms include or replace, and no other change in the film's vibrations or edges. To see whether the glass itself had relaxed, each of r²SCAN's forms was undone and relaxed, which can miss a gain. A form one hop away wasn't, and may include one. It's the end of a hop that was recorded, and others may end lower. In, Ga and Zn count as bonded to O, F or N within 2.65, 2.35 and 2.5 Å, and to Cl within 0.35 more. Two anions are bonded within 2.1 Å, or 2.3 with Cl. A metal's count of O leaves out an added O₂. Its bond to O is broken or made if it passes that length by 0.15 Å on both sides. Coordinates are in Å from the middle of the defect's anions, or from the O that has most of a lone hole, as are a form's distances to the chosen site and to other forms. The film's change leaves out any atom that is added or taken out, with its bonds.", "film's_making": "The film is modelled by 8 cubic, periodic and stoichiometric cells of 168 atoms, with no surface and no hydrogen of their own. A learned potential cooled each from a melt, at 10 K/ps from 1,900 to 700 K, in a swollen box that it then released, which left it less dense, with wider voids. r²SCAN relaxed the cells to zero pressure, though a cube keeps a shear stress of about 1 GPa, and aged them: it put a vacancy (neutral, and +2) or a proton at each O, or a hydride beside each metal atom, relaxed, undid that and relaxed again, and kept any form that was over 0.04 eV lower with no O–O or metal–metal bond. A wider search can still find lower ones. A sputtered or ALD film isn't made so, and its structure may differ.", "known_errors": "At 30 sites of ten such defects in three compositions, r²SCAN's search was repeated with up to twice the starts and other random shakes. Of their 55 forms, 51 kept their energy within 0.05 eV. The other four differed by 0.3 to 0.5 eV (20 to 35% of r²SCAN's mean gap), two each way, so a search can miss a lower form. The two that fell were among the five traps beside F or Cl, so the level (+1/−1) may well be too high, there by 0.15 eV. In cells four times as large, relaxed again in r²SCAN at the lower cutoff and with no new search, 55 formation energies moved by 0.13 eV, and 39 levels by 0.12 (root mean squares; both about 9% of that gap). Those of charged added O, of two holes and of two trapped electrons moved by up to 0.5. At the same structures, 16 r²SCAN levels differed in VASP by 0.04 eV, and 47 formation energies by 0.08 (root mean squares; 3 and 6% of that gap). At 15 sites this defect's formation energy at +1 was higher there, by 0.13 eV (9%) on average, for a reason that we haven't traced. From each method's conduction edge, 27 two-electron levels of added O, and of N, F or Cl in an O's place, lay on average 0.60 eV higher in r²SCAN than in the RPA with G₀W₀'s edge, and 0.42 higher in HSE06 (20 and 14% of G₀W₀'s gap). DD-PBE0's and HISS's differed from the RPA's by 2 and 4% of it (root mean squares).", "lab_check": "No energy or level of this defect in an amorphous film was compared with a measurement, so those and their trends with composition are unchecked. In crystals, the enthalpies of making ZnCl₂, GaCl₃ and InCl₃ from their metals' oxides and Cl₂, with O₂ given off, were compared with measured ones, at 298 K and with r²SCAN's harmonic modes. HSE06's were 0.06 eV off for each Cl (a root mean square; 25% of these small enthalpies), within our bar of 0.2 eV, r²SCAN's 28%, DD-PBE0's 24% and HISS's 9%. HSE06's changes between metals were off by 12% of the measured changes, within our bar of 50%. None has dispersion, which would lower these open crystals, so errors may cancel there. HSE06's gap of amorphous InGaZnO₄ is 21% under measured ones, and DD-PBE0's and HISS's are 8 to 9% over.", "cell": {"atoms": "In24 Ga24 Zn24 O96", "side_Å": 13.98, "film's_density_g/cm³": 4.75}, "site": "cell 8, site 99 (In2GaZn), an O that was chosen at random, apart from its cell's others, though its defect then led to a lower form of the cell", "that_O_in_the_perfect_film": {"its_metals_(and_how_many_O_each_has)": "Ga at 1.88 Å (4 O), In at 2.10 Å (5 O), In at 2.22 Å (6 O), Zn at 2.48 Å (5 O)", "Bader_charge_e": -1.31, "electron's_potential_energy_over_the_mean_at_O_eV": -0.01, "atoms_within_3.5_Å_of_it_xyz": "O 0.00 0.00 0.00; Ga -1.70 0.43 0.68; In 0.91 1.73 0.77; In 1.45 -1.28 -1.09; Zn -1.04 -0.33 -2.23; O -1.32 2.24 0.96; O -0.55 -2.14 -1.76; O -2.76 -0.05 -0.78; O 0.97 0.02 -2.79; O 2.97 0.01 -0.25; O 0.43 2.91 -1.03; O 0.64 1.35 2.81; O -2.28 -0.40 2.21; Zn 1.16 1.96 -2.55; O 2.16 -2.64 0.34"}, "cell's_gap_eV": {"r²SCAN": 1.49, "HSE06": 2.6, "DD-PBE0": 4.15, "HISS": 3.48, "HSE06, relaxed": 2.67}, "calculated_static_permittivity_in_the_correction": 8.0, "charges": [{"charge": "+1", "starting_structures": "23, of which 1 went to another place or bonding", "it_is": "a chloride ion", "its_anions": [{"atom": "Cl", "Bader_charge_e": -0.64}], "from_the_chosen_site_Å": 0.63, "film's_change": {"furthest_move": "In by 0.52 Å", "move_over_0.5_Å": "1 In", "bonds_broken": "1 Zn–O", "bonds_made": "1 Zn–O"}, "its_own_atoms'_wavenumbers_cm⁻¹": [290, 215, 154], "of_which_the_images'_correction_in_r²SCAN_eV": 0.15, "to_add_for_a_free_energy_eV": {"against": "1 bar of Cl₂ and 0.2 bar of O₂", "100 °C": -0.03, "250 °C": -0.05}}, {"charge": "−1", "starting_structures": "41, of which 20 shared their charge with a band, or had no bond to hold it", "it_is": "a chloride ion, with two electrons trapped near it", "its_anions": [{"atom": "Cl", "its_metals_(and_how_many_O_each_has)": "Ga at 2.26 Å (3 O), In at 2.70 Å (5 O), Zn at 2.71 Å (4 O)", "Bader_charge_e": -0.67}], "trapped_electrons": {"of_the_highest_filled_level": "In with 3 O has 40% (and gains 0.99 e), Zn with 4 O has 4% (and gains 0.03 e)", "closest_of_those_metals": "In–Zn at 3.29 Å, against 3.43 in the perfect film"}, "from_the_chosen_site_Å": 0.26, "film's_change": {"furthest_move": "In by 2.22 Å", "move_over_0.5_Å": "1 In, 1 Ga and 3 O", "bonds_broken": "2 In–O and 1 Ga–O", "bonds_made": "1 In–O, 1 Ga–O and 1 Zn–O"}, "atoms_within_3.5_Å_xyz": "Cl 0.00 0.00 0.00; Ga -1.44 0.92 1.48; In 1.62 -1.49 -1.55; Zn -1.30 -0.57 -2.31; O -0.10 1.17 2.76; O -0.52 -2.32 -1.97; O 0.91 -0.11 -2.99; O -2.91 -0.34 -1.19; O 3.09 -0.25 -0.65; Zn 0.84 1.78 -2.53; O 0.08 2.98 -1.26; O -2.41 -0.44 2.26; O -2.10 2.47 0.95", "its_own_atoms'_wavenumbers_cm⁻¹": [302, 131, 102], "trapped_electrons'_Kohn–Sham_level_from_the_conduction_edge_eV": {"r²SCAN": -0.17, "HSE06": -0.62, "DD-PBE0": -1.8, "HISS": -0.94, "HSE06, relaxed": -0.61}, "of_which_the_images'_correction_in_r²SCAN_eV": 0.19, "to_add_for_a_free_energy_eV": {"against": "1 bar of Cl₂ and 0.2 bar of O₂"}}], "between_the_charges'_forms_in_r²SCAN_Å": {"+1 and −1": 0.6}, "stablest_of_these_charges_at_the_conduction_edge,_before_any_hop": {"r²SCAN": "+1", "DD-PBE0": "−1", "HISS": "−1", "HSE06, relaxed": "−1"}, "those_methods_agree_on_it": false, "notes": ["Adding this defect and undoing it lowered the cell by 0.18 eV in r²SCAN, so the search began again from the lower cell, in which the chosen O may have moved, and all values are counted from that.", "At charge −1, in r²SCAN, the highest filled level lies over the conduction edge or within 0.3 eV of it, so in a larger cell the band may take its electrons.", "At charge −1, the film doesn't go back once the defect is undone, but in r²SCAN stays 1.15 eV over where it began.", "At charge +1, r²SCAN's search also reached a form that is 0.21 eV lower, but isn't counted, as it has another place or bonding.", "In r²SCAN and HSE06 it's a shallow donor here, unless the ion can leave its site behind, and this form at −1 is at most metastable."], "note_on_the_runs": "A run of rough relaxations has up to four, with the time of all and the steps of the longest.", "run_times": ["rough r²SCAN relaxations of a search, in our DFT code, 65 runs (168 atoms): 90 to 3,213 s each on 4 vCPUs (AMD EPYC, Intel Xeon).", "relaxations with a learned potential, and not DFT, 2 runs (168 atoms): 5 to 7 s each on one shared H100.", "r²SCAN relaxation and single point, in our DFT code, 6 runs (168 atoms): 259 to 761 s each on 8 vCPUs (AMD EPYC, AMD EPYC 9755, Intel Xeon).", "single points in HSE06, DD-PBE0, HISS, with the search for lower states, in our DFT code, 3 runs (168 atoms): 52 to 56 s each on one H100.", "HSE06 relaxation and single point, in our DFT code, 3 runs (168 atoms): 27 to 32 s each on one H100.", "r²SCAN force constants by finite differences, in our DFT code, 3 runs (168 atoms): 267 to 288 s each on 8 vCPUs (AMD EPYC).", "the molecule Cl₂ in each method, with its modes, in our DFT code (2 atoms): 190 s on 8 vCPUs (Intel Xeon).", "the molecule O₂ in each method, in our DFT code (2 atoms): 75 s on one H200.", "rough r²SCAN relaxations of a search, in our DFT code (168 atoms): 61 s on 8 vCPUs (AMD EPYC).", "single points in r²SCAN, HSE06, DD-PBE0, HISS, with the search for lower states, in our DFT code (168 atoms): 165 s on one H100.", "single points in HSE06, with the search for lower states, in our DFT code (168 atoms): 60 s on one H100."]}